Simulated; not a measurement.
{"formula": "CdFe2I8", "space_group": "C2/m", "property": "magnetic ordering temperature, exchange couplings and magnons", "method": {"name": "r²SCAN+U+rVV10 (U = 2.5 eV on Fe) fit to collinear orders' energies, with a classical Monte Carlo", "program": "The DFT code and UppASD 6.0.2", "known_error": "On oxides and fluorides with a U it was mostly too low, and came within a quarter of the measured ordering temperature for 7 of 9 in our first test but only 1 of 11 in a second, where it gave 0.1 to 2 times the measured one, and it was far too high for a ferromagnetic iodide."}, "notes": ["The couplings are from the energies of collinear orders, with the relaxed crystal held. 16 runs were made, in cells of up to 22 atoms. The k-meshes have 12 to 24 points.", "The Curie–Weiss temperature is much rougher than an ordering temperature, and can have the wrong sign where couplings compete.", "A coupling's neighbours are the number of such pairs that an atom of its first site has, on average.", "With the same couplings, quantum spins S would have mean-field and Curie–Weiss temperatures (S + 1)/S times as large as these classical ones.", "With a U the couplings and magnons may still be too strong. Classical spins order too low, which can hide that in the temperature.", "The values leave out spin–orbit coupling.", "The remaining notes are on the crystal's structure and ground state.", "In our tests on five chlorides and bromides, the gap in r²SCAN with a U was up to 1.5 eV too narrow.", "With spin–orbit coupling a gap in r²SCAN+U+rVV10 is usually too narrow, so it needn't be nearer the real one than the gap without.", "r²SCAN+U+rVV10 can choose the wrong magnetic order, or give one to a crystal that really has none."], "caution": "Some of these results are doubtful; see the notes after them.", "structure": {"cell": {"a": 14.621, "b": 8.515, "c": 6.887, "beta": 92.54}, "sites": [["Cd", "2a", 0, 0, 0], ["Fe", "4i", 0.174, 0, 0.6248], ["I", "4i", 0.1751, 0, 0.2517], ["I", "4i", 0.3383, 0, 0.7445], ["I", "8j", 0.0857, 0.2409, 0.7527]], "relaxed_in": "r²SCAN+U+rVV10 (U = 2.5 eV on Fe)", "starting_structure": "a guess, made by putting other elements into another crystal's structure, and relaxing or resizing it with learned potentials"}, "values": {"neel_temperature_K": 54, "mean_field_temperature_K": 89, "curie_weiss_temperature_K": -141, "model_keeps_the_order": true, "magnon_bandwidth_meV": 11, "mean_spins_with_what_they_induce_μB": {"Fe": 5.0}, "chief_couplings": [{"pair": "Fe–Fe", "distance_Å": 5.13, "neighbours": 2, "spins": "opposed", "J_meV": -1.89}, {"pair": "Fe–Fe", "distance_Å": 5.3, "neighbours": 1, "spins": "parallel", "J_meV": -2.32}, {"pair": "Fe–Fe", "distance_Å": 6.89, "neighbours": 2, "spins": "parallel", "J_meV": 0.7}, {"pair": "Fe–Fe", "distance_Å": 6.98, "neighbours": 2, "spins": "opposed", "J_meV": -7.37}, {"pair": "Fe–Fe", "distance_Å": 7.41, "neighbours": 1, "spins": "parallel", "J_meV": -3.4}, {"pair": "Fe–Fe", "distance_Å": 8.46, "neighbours": 4, "spins": "opposed", "J_meV": -2.78}, {"pair": "Fe–Fe", "distance_Å": 8.51, "neighbours": 2, "spins": "parallel", "J_meV": -1.2}]}, "ground_state": {"method": "r²SCAN+U+rVV10", "program": "dft", "energy_above_hull_meV_per_atom": 84, "magnetic_order": "antiferromagnetic"}, "notes_on_the_results": {"notes": ["They are fitted to E = −Σ J e·e over pairs of unit vectors, so a positive J favours parallel spins. There are 7 couplings, out to 8.5 Å, which take in those of longer bonds. The fit misses the energies by 0.24 meV per spin, where those energies span 30 meV per spin.", "All of one atom's couplings add up to: Fe +22.9 meV. In such a sum each counts as positive where it favours this order. In the model, parallel spins lie 30 meV per spin above this order, with the structure held.", "In the model this order is stable against every small turn, so no spiral, canting or other order lies lower.", "The order's stiffness depends on distant couplings, which stand in for all longer ones, so the Monte Carlo's figure is rough.", "The magnons are from linear spin-wave theory without anisotropy, and long waves travel at 6.3 km/s in the fastest direction and 2.4 in the slowest. But the long waves depend too much on distant couplings for that to be given as a value.", "The remaining notes are on the crystal's structure and ground state.", "The crystal's relaxation moved far from the starting structure.", "The ground state's band edges weren't searched for again with spin–orbit coupling, so its gap with that may be too wide."]}, "run_times": {"this_property": ["r²SCAN+U+rVV10 single point, 14 runs (22 atoms, spin-polarised): from 16 s (12 k-points) to 26 s (18 k-points) on 16 vCPUs (Intel Xeon), summing to 5.1 min.", "r²SCAN+U+rVV10 single point, 2 runs (11 atoms, 24 k-points, spin-polarised): 32 to 39 s each on 4 vCPUs (Intel Xeon).", "UppASD, classical Heisenberg Monte Carlo temperature scan with the model's ground state and spin waves (4 spins and 28 couplings per cell, supercells of some thousands of spins): 22 s on 16 vCPUs (AMD EPYC).", "Together these used 92 vCPU-minutes."]}}